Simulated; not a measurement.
{"formula": "NH6PO4", "space_group": "I-42d", "property": "relaxed structure and formation energy", "method": {"name": "r²SCAN", "program": "dft", "known_error": "On oxides and halides in our tests, it missed measured formation enthalpies by 0.07 eV per atom and volumes by 1% on average. Its competing phases and elements may have used one too. Put on one zero, their energies agreed within 0.13 meV per atom in nine of ten, but about one magnetic run in fifty ended in another state."}, "notes": ["A learned potential took the relaxation's first steps, and DFT finished it. No distortion of lower symmetry was looked for, except any that an order of spins or orbitals brings, so the crystal may be unstable against one.", "The hull is built from a list of measured and predicted phases of these elements, in the same method. Most of those were relaxed by a learned potential and then loosely by DFT, which in a few left the potential's cell as it was.", "The formation energy leaves out zero-point energy, which matters with so much hydrogen, and in our tests those of compounds rich in N–H bonds lay 0.06 to 0.19 eV per atom below their measured enthalpies.", "A label such as H1 counts that element's sites, in the structure's order.", "The relaxed crystal is itself among the listed phases, one from the Materials Project.", "The gap in r²SCAN is typically 20 to 30% too narrow, by our tests."], "values": {"formation_energy_eV_per_atom": -1.261, "energy_above_hull_meV_per_atom": 6, "cohesive_energy_eV_per_atom": 4.06, "band_gap_eV": 6.22, "gap_is_direct": false, "least_direct_gap_eV": 6.31, "density_g_per_cm3": 1.84, "volume_Å3_per_atom": 8.64, "magnetic_order": "none", "dimensions_of_bonding": 3, "is_polar": false, "nearest_neighbours_Å": {"N–H": 1.03, "H–O": 1.2, "P–O": 1.54}, "neighbours": {"N": "4 H at 1.03 Å", "H1": "2 O at 1.20 Å (177° apart)", "H2": "1 N at 1.03 Å, facing 1 O at 1.88 Å (N–H···O 159°)", "P": "4 O at 1.54 Å", "O": "1 H at 1.20 Å and 1 P at 1.54 Å"}, "lowest_mixture_of_other_formulas": [{"formula": "NH4(H3PO4)(H2PO4)", "space_group": "P2_1/c", "share_of_atoms": 0.556, "formation_energy_eV_per_atom": -1.408, "structure_is_from": "the Materials Project"}, {"formula": "(NH4)2HPO4", "space_group": "P2_1/c", "share_of_atoms": 0.444, "formation_energy_eV_per_atom": -1.069, "structure_is_from": "the Materials Project"}], "energy_above_that_mixture_meV_per_atom": -3}, "measured": ["The measured refractive index is 1.48, for light polarised along c, by oil immersion, on grains (Swanson et al., NBS Circular 539, 1955).", "The measured refractive index is 1.529, for light polarised in the basal plane, by oil immersion, on grains (Swanson et al., NBS Circular 539, 1955).", "Measured: density 1.803 g/cm³ (298 K).", "Measured: density 1.8 g/cm³ (printed as specific gravity).", "Measured: density 1.803 g/cm³ (tetragonal, point group -42m, single crystal, 293 K).", "Measured: formation enthalpy -346.75 kcal/mol (298 K).", "Measured: formation enthalpy -345.94 kcal/mol (298 K).", "Measured: formation enthalpy -346.75 kcal/mol, or -1.253 eV/atom (298 K).", "Measured: optical gap 6.8 eV (approximate one-photon absorption edge).", "Measured on PH6NO4 (P212121): volume 8.85 Å³/atom (diffraction)."], "structure": {"cell": {"a": 7.371, "c": 7.633}, "sites": [["N", "4a", 0, 0, 0], ["H", "8d", 0.3551, 0.25, 0.125], ["H", "16e", 0.0185, 0.6136, 0.3264], ["P", "4b", 0, 0, 0.5], ["O", "16e", 0.0881, 0.6493, 0.8632]], "relaxed_in": "r²SCAN", "before_relaxation": {"source": "a calculated one from the Materials Project", "space_group": "I-42d", "cell": {"a": 7.387, "c": 7.948}, "sites": [["N", "4a", 0, 0, 0], ["H", "8d", 0.3547, 0.25, 0.125], ["H", "16e", 0.0195, 0.6146, 0.3239], ["P", "4b", 0, 0, 0.5], ["O", "16e", 0.0876, 0.6512, 0.8593]]}}, "notes_on_the_results": {"notes": ["The formation energy is relative to N₂ molecules, H₂ molecules, black P (measured enthalpies usually start from red P or else from white P, which lies higher) and O₂ molecules.", "The crystal lies 6 meV per atom above another structure of this formula, one from the Materials Project in space group Fdd2, made of separate H₂PO₄ and NH₄ groups. That structure has a formation energy of −1.267 eV per atom and 8.8 Å³ per atom, and is listed with 24 atoms in its primitive cell. On its own mesh of k-points, that structure's gap is 6.1 eV in r²SCAN.", "No moments survive from a start with parallel spins.", "The band gap is indirect, from a point near k = (0.35, 0.35, 0.02) to Γ. The least direct gap lies at Γ. Here k is in the reciprocal axes of the conventional cell."]}, "run_times": {"relaxation_and_ground_state": ["r²SCAN single point (24 atoms, 45 k-points, spin-polarised): 8 s on 4 vCPUs (AMD EPYC).", "r²SCAN relaxation (24 atoms, 45 k-points, 9 steps): 11 s on 4 vCPUs (AMD EPYC).", "r²SCAN relaxation (24 atoms, 192 k-points, 2 steps): 6 s on 16 vCPUs (AMD EPYC).", "r²SCAN single point with band energies, 2 runs (24 atoms, 45 k-points): 9 s (bands at 37 k-points) and 11 s (bands at 14 k-points) on 4 vCPUs (AMD EPYC).", "Together these used 4.2 vCPU-minutes."]}}